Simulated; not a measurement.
{"formula": "V2RhC", "space_group": "P6_3/mmc", "property": "electric field gradients and quadrupole couplings", "method": {"name": "r²SCAN", "program": "dft", "known_error": "In our tests on 74 crystals, 83 quadrupole couplings of various elements lay typically 10% from the measured ones, and within 25% four times in five, though small ones can be far off."}, "notes": ["The gradients are for atoms at rest. Vzz is the tensor's principal value of largest size. A coupling is the size of eQVzz/h, for the isotope's tabulated quadrupole moment Q (Stone, IAEA, INDC(NDS)-0833, 2021)."], "caution": "Some of these results are doubtful; see the notes after them.", "structure": {"cell": {"a": 2.854, "c": 12.879}, "sites": [["V", "4f", "1/3", "2/3", 0.5881], ["Rh", "2c", "1/3", "2/3", 0.25], ["C", "2a", 0, 0, 0]], "relaxed_in": "r²SCAN", "starting_structure": "a calculated one, made by putting other elements into a structure from the Materials Project or the Crystallography Open Database and relaxing it with the learned potential PET-OMat"}, "values": {"sites": {"V": {"Vzz_1e21_V_per_m2": 0.16, "asymmetry": 0.0, "Vzz_axis": "along c", "isotope": "51V", "quadrupole_coupling_size_MHz": 0.201, "highest_NQR_line_MHz": 0.043}, "Rh": {"Vzz_1e21_V_per_m2": -0.69, "asymmetry": 0.0}, "C": {"Vzz_1e21_V_per_m2": 0.05, "asymmetry": 0.0}}}, "ground_state": {"method": "r²SCAN", "program": "dft", "energy_above_hull_meV_per_atom": 14, "magnetic_order": "none"}, "notes_on_the_results": {"notes": ["By Löwdin's projections, V's d orbitals hold 3.85 electrons, and dxy + dx²−y² − (dxz + dyz)/2 − dz² is +0.06, with z along the axis of Vzz. These counts move charge from anions to cations, so they compare only between sites with like neighbours, and to about 0.03 electron. A positive imbalance makes Vzz more positive, but uneven p orbitals, which aren't counted, often outweigh it.", "At Rh and C, a coarser mesh of k-points may change the gradient by up to a quarter, or by 0.04 × 10²¹ V/m² where it is small."]}, "run_times": {"this_property": ["r²SCAN single point with electric field gradients (8 atoms, 5,887 k-points): 12 s on 16 vCPUs (Intel Xeon).", "r²SCAN single point with electric field gradients (8 atoms, 2,420 k-points): 19 s on 4 vCPUs (AMD EPYC).", "r²SCAN single point (8 atoms, 1,156 k-points): 15 s on 4 vCPUs (AMD EPYC).", "Together these used 5.5 vCPU-minutes."]}}